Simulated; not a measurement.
{"property": "adsorption energy", "adsorbate": "PCl3", "adsorbate_name": "phosphorus trichloride", "adsorbate_formula": "Cl3P", "surface": "bare Mo(110)", "series": ["Adsorption of the compounds MCl3 on bare Mo(110), changing the central atom M", "Adsorption of PCl3 on the close-packed faces of bare metals, changing the metal", "Adsorption of PCl3 on the metals, nitrides and oxides that meet in selective deposition, changing the surface"], "definition": "The energy of the slab with one adsorbate, less those of the relaxed clean slab and the free adsorbate, so that a negative one means binding. It has no zero-point, thermal or spin–orbit term.", "method": "Plane-wave PAW DFT, with a dipole correction and Gaussian smearing of 0.2 eV, extrapolated to none. r²SCAN+rVV10 relaxed the slabs at a cutoff of 570 eV with a Γ-centred 3×3 mesh. rev-vdW-DF2 and vdW-DF2 each relaxed the lowest structure and its references again, with no search of its own (so a looser form may be lower in it) and with the slab scaled to its own lattice, at 510 eV (570 for vdW-DF2). The free adsorbate is in a box, at Γ with 0.01 eV of smearing. The DFT code's cutoffs are the middle of a smooth edge, and its single points have its search for lower electronic states. The slab's runs have no spin.", "slab": "The slab was cut from the bulk crystal, with 4 atomic layers. The lowest 2 are held at the bulk's places. Its cell has 64 Mo, and one adsorbate on one side, which is 0.89 per nm².", "search": "The learned potential PET-MAD with D3 and another learned potential proposed poses from 208 starts and 48 further moves. DFT took a few steps in 8 trials, and went on to relax 3. The search was for the whole molecule, and didn't look for its reactions, whose products may lie much lower. Starts were put in contact, so a barrier may lie between the gas and a structure here.", "known_errors": "Against 21 measured energies of atoms, CH₃, CO and NO on late transition metals, most at a higher coverage than ours, r²SCAN+rVV10 failed our check. It missed them by 0.55 eV on average (23% of their mean), always binding too strongly, and changes between like cases by 0.14 eV (38%). The other methods' errors in the energies were 20% in rev-vdW-DF2, 8% in vdW-DF2 and 8% in RPBE. For CO and NO alone r²SCAN+rVV10's error was 51%, and it put CO on another site on 4 of 5 metals where it is measured on top. None of those adsorbates had Cl or P. Against the RPA on its own structures, on Cu, Ru, Mo and TiN, r²SCAN+rVV10 bound molecules more strongly by 0.42 eV on average (44%, in 38 cases), and atoms and radicals by 0.45 eV (12%, in 17). rev-vdW-DF2 did so by 21% and 13%. In 70 random cases, two searches that were at least as thorough as this one differed by over 0.05 eV in five (by up to 1.2 eV, or about 50%), and in a sixth only one of them found a minimum with the molecule whole. So a lower structure is missed in a few per cent or more. In 25 cases, 1.3 to 2 times the area moved the energy by 0.02 eV on average (1%), and 0.19 at most. On ten metallic faces two more held layers moved CO's and O's energies by 0.06 eV on average (2%), and by 0.13 at most.", "outcome": "No start stayed whole when DFT relaxed it, even one that began with no bond to the surface, so there is no value for the whole adsorbate. The rest is for the lowest product of those starts or of the same at other sites, which needn't be the lowest that there is.", "energy_of_that_product_eV": {"r²SCAN+rVV10": -9.18, "rev-vdW-DF2": -8.39, "vdW-DF2": -7.2}, "agreement": "The 3 functionals agree on the sign. They span 1.98 eV, or 22% of r²SCAN+rVV10's value.", "in_r²SCAN+rVV10": {"geometry": {"about": "A bond here is a distance within 0.4 Å of the sum of two covalent radii, or 0.3 Å with H.", "binding": "It is split into P (bonded to the surface's Mo) and 3 × Cl (bonded to the surface's Mo). Within the adsorbate 3 P–Cl bonds opened.", "bonds_to_the_surface": {"adsorbate P (which had bonds to 3 Cl) to surface Mo": {"ang": [2.36, 2.42, 2.64, 2.77], "bond_index_ICOBI": [0.77, 0.67, 0.47, 0.36]}, "adsorbate Cl (which had bonds to 1 P) to surface Mo": {"ang": [2.49, 2.51, 2.51, 2.53, 2.55, 2.56, 2.56, 2.58, 2.62], "bond_index_ICOBI": [0.34, 0.32, 0.32, 0.3, 0.29, 0.29, 0.29, 0.27, 0.25]}}, "height_of_its_lowest_P_over_the_outermost_Mo_ang": 1.72, "largest_move_in_the_slab_but_for_H_ang": {"Mo": 0.16}, "shortest_distance_to_its_periodic_images_ang": 4.23}, "rVV10's_term_within_the_whole_eV": -0.64, "bader_charges_e": {"net_on_the_adsorbate's_atoms": -2.71, "at_its_closest_bonds_before_and_after": {"adsorbate Cl (which had bonds to 1 P)": [-0.55, -0.62], "adsorbate P (which had bonds to 3 Cl)": [1.64, -0.8], "surface Mo": [-0.07, 0.16]}}, "dipole_of_the_free_adsorbate_debye": 0.48, "work_function_clean_and_covered_eV": [4.74, 4.7], "d_band_centre_of_the_clean_site_from_the_fermi_level_eV": {"Mo": -0.22}, "structure": {"about": "In Å, from the slab's nearest atom, with z along the outward normal.", "cell_ang": [[10.891, 0.0, 0.0], [-3.63, 10.268, 0.0], [0.0, 0.0, 28.0]], "adsorbate": ["P 0.95 1.27 1.75", "Cl 5.12 -1.61 1.92", "Cl -0.49 -3.41 1.94", "Cl 2.26 4.50 1.97"], "nearest_atoms_of_the_slab": ["Mo 0.00 0.00 0.00", "Mo 1.95 2.71 0.09", "Mo 0.90 5.25 0.03", "Mo -1.82 -2.46 0.03", "Mo 6.48 -2.53 0.02", "Mo 3.71 5.17 0.01", "Mo 3.62 -2.48 0.04", "Mo 5.46 0.09 0.04", "Mo -0.85 -5.10 0.04", "Mo 1.01 -2.56 0.03", "Mo 2.69 0.15 0.11", "Mo -0.83 2.59 0.10", "Mo 1.95 -5.14 0.01", "Mo 4.67 2.57 0.01", "Mo 0.97 1.33 -2.13"]}}, "as_the_other_functionals_relaxed_it": {"rev-vdW-DF2": {"lattice_longer_by_percent": 0.1, "bond_from_its_P_to_Mo_ang": 2.37}, "vdW-DF2": {"lattice_longer_by_percent": 2.7, "bond_from_its_P_to_Mo_ang": 2.41}}, "orbital_levels_from_the_vacuum_eV": {"about": "An empty level within 1.2 eV of the vacuum is left out.", "r²SCAN+rVV10": {"free_adsorbate": {"highest_filled": -7.31, "lowest_empty": -2.1}}}, "runs_below": "They are those on the slab with its adsorbate, and any that ran out of memory. The references' had like inputs, and are left out with their warnings. The first steps were stopped after six on purpose, which the DFT code can call a failure.", "run_times": ["relaxations with a learned potential, and not DFT (68 atoms): 14 s on one shared H100.", "search for poses with the learned potential PET-MAD-S 1.6.0 and D3 (68 atoms): 663 s on 16 vCPUs (AMD EPYC).", "r²SCAN+rVV10 first steps from several poses in the DFT code, 3 runs (68 atoms): 606 to 1,410 s each on 8 vCPUs (AMD EPYC, AMD EPYC 9755, Intel Xeon).", "r²SCAN+rVV10 relaxation, 2 runs (68 atoms): 701 to 2,370 s each on 8 vCPUs (Intel Xeon).", "run in the DFT code that needed more memory, 2 runs: 310 to 1,129 s each on 8 vCPUs (AMD EPYC, AMD EPYC 9755).", "r²SCAN+rVV10 single point (68 atoms): 491 s on 16 vCPUs (Intel Xeon 6975P-C).", "rev-vdW-DF2 relaxation (68 atoms): 295 s on 8 vCPUs (AMD EPYC 9755).", "rev-vdW-DF2 single point (68 atoms): 172 s on 8 vCPUs (AMD EPYC 9755).", "vdW-DF2 relaxation (68 atoms): 574 s on 8 vCPUs (AMD EPYC 9755).", "vdW-DF2 single point (68 atoms): 159 s on 16 vCPUs (Intel Xeon Platinum 8488C)."]}